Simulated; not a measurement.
{"formula": "CdC10N2H8Br2", "space_group": "Cmmm", "property": "orbital make-up of the electronic states", "method": {"name": "r²SCAN+rVV10, with Löwdin's projections of the states", "program": "our DFT code", "known_error": "In our tests on 61 crystals, our DFT code and VASP agreed within 0.05 eV on a centre and 1 point on a share nine times in ten, but another choice of orbitals often changes a share by 10 to 60% of itself, and typically moves a centre by 0.1 eV, or by 0.3 for an early metal's d and 0.7 for a metal's p."}, "notes": ["Our DFT code projects the states on free atoms' orbitals, made orthogonal by Löwdin's method, and our own script averages over energy, so counts and shares are approximate.", "A shell's centre is the mean energy of the middle 80% of its filled states, over all its element's atoms, and its marks are the means around their 10% and 90% points. Its count includes its share of the bonds, so a formally empty shell has one too.", "In our tests against measurement (in arXiv:1505.05245 and arXiv:2007.11150), r²SCAN put the d states of Zn and Cd 1.6 to 3.2 eV too high.", "Energies are from the valence-band top, and states are counted down to −12 eV, or −17 for Cd 4d. A shell may have gaps between its marks, so its centre is a mean and needn't be a level. Weight in a distant band can pull a mark far out, and the centre too.", "The shares of the highest filled and the lowest empty state are means over any states that are degenerate with them. Those within 0.3 eV can differ, since a flatter band nearby can outweigh that state.", "The rest of the states lies in shells that aren't named, such as most elements' outer s, or in no orbital, as between the atoms. Most metals' empty p shells aren't projected on, so their neighbours' counts and shares take in part of that weight.", "These states are calculated without spin–orbit coupling, which would split Br 4p.", "The remaining notes are on the crystal's structure and ground state.", "The gap in r²SCAN+rVV10 is typically 20 to 30% too narrow, by our tests."], "caution": "Some of these results are doubtful; see the notes after them.", "values": {"filled_shells": {"N 2p": {"electrons_per_atom": 3.6, "centre_eV": -4.55, "lower_mark_eV": -9.9, "upper_mark_eV": -1.1}, "H 1s": {"electrons_per_atom": 0.7, "centre_eV": -6.12, "lower_mark_eV": -10.3, "upper_mark_eV": -3.2}, "Cd 4d": {"electrons_per_atom": 10.0, "centre_eV": -6.82, "lower_mark_eV": -7.3, "upper_mark_eV": -6.1}, "C 2p": {"electrons_per_atom": 2.8, "centre_eV": -5.19, "lower_mark_eV": -10.2, "upper_mark_eV": -1.4}, "Br 4p": {"electrons_per_atom": 5.7, "centre_eV": -1.14, "lower_mark_eV": -2.8, "upper_mark_eV": -0.5}}, "shares_within_0.3_eV_of_the_valence_band_top_percent": {"Br 4p": 93, "Cd 4d": 4, "C 2p": 3, "the rest": 1}, "shares_within_0.3_eV_of_the_conduction_band_bottom_percent": {"C 2p": 68, "N 2p": 27, "Br 4p": 1, "the rest": 4}, "shares_of_the_highest_filled_state_percent": {"Br 4p": 92, "C 2p": 4, "Cd 4d": 4}, "shares_of_the_lowest_empty_state_percent": {"C 2p": 66, "N 2p": 29, "Br 4p": 2, "the rest": 3}}, "structure": {"cell": {"a": 11.742, "b": 12.521, "c": 3.831}, "sites": [["N", "4g", 0.1985, 0, 0], ["H", "8p", 0.084, 0.3275, 0], ["H", "8p", 0.2064, 0.1639, 0], ["Cd", "2a", 0, 0, 0], ["C", "4g", 0.4371, 0, 0], ["C", "8p", 0.1252, 0.4048, 0], ["C", "8p", 0.2429, 0.4085, 0], ["Br", "4j", 0, 0.1617, 0.5]], "relaxed_in": "r²SCAN+rVV10", "starting_structure": "a measured one from the Crystallography Open Database"}, "ground_state": {"method": "r²SCAN+rVV10", "program": "our DFT code", "energy_above_hull_meV_per_atom": 193, "magnetic_order": "none"}, "notes_on_the_results": {"notes": ["What a shell has below the lowest energy that is counted, as in the 2s bands of N, O and F, is left out, so its count can be short. That limit may run through a band here, so the marks and centres of H 1s and C 2p may depend on it."]}, "run_times": {"this_property": ["Our DFT code, r²SCAN+rVV10 single point with density of states (23 atoms, 63 k-points, 735-point k-mesh for the density of states): 14 s on 16 vCPUs (AMD EPYC)."]}}